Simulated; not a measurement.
{"formula": "HfSnGe2O7", "space_group": "C2", "property": "second-order optical susceptibility", "method": {"name": "r²SCAN perturbation theory to third order, for the electrons at low frequency with the ions held", "program": "The DFT code, with our own scripts for the figures over directions", "known_error": "In our tests on 17 crystals with gaps over 1.5 eV in r²SCAN, a main entry was typically 15% from the one measured with infrared light and at worst 3 times it, in NaNO₂, and small entries were far rougher."}, "notes": ["The response has local fields but no excitons, and keeps r²SCAN's own gap, which is about 3.4 eV on its k-mesh, though a mesh can miss the band edges.", "d is half of χ⁽²⁾, in Voigt's notation with x along a, y along b and z normal to both. Symmetry, and Kleinman's at low frequency, gives the entries that aren't listed, and all change sign in the inverted crystal.", "A powder's d is Kurtz and Perry's root mean square over orientations, which ignores phase matching. The largest d is a size, without its sign.", "Miller's ratio is the powder's d over the cube of the mean linear susceptibility.", "Where a cation has a lone pair, as Pb, Bi and Sn can, r²SCAN can greatly overstate the polar distortion, as it did in PbTiO₃ and Sn₂P₂S₆.", "The values leave out spin–orbit coupling.", "The remaining notes are on the crystal's structure and ground state.", "The gap in r²SCAN is typically 20 to 30% too narrow, by our tests."], "caution": "Some of these results are doubtful; see the notes after them.", "structure": {"cell": {"a": 7.192, "b": 8.66, "c": 4.863, "beta": 100.42}, "sites": [["Hf", "2a", 0, 0, 0], ["Sn", "2a", 0, 0.4011, 0], ["Ge", "4c", 0.2193, 0.6819, 0.4315], ["O", "2b", 0, 0.6144, 0.5], ["O", "4c", 0.1253, 0.1972, 0.2472], ["O", "4c", 0.1869, 0.8484, 0.2246], ["O", "4c", 0.1981, 0.0314, 0.7528]], "relaxed_in": "r²SCAN", "starting_structure": "a calculated one from the Open Quantum Materials Database"}, "values": {"powder_d_pm_per_V": 2.5, "largest_d_with_pump_and_harmonic_polarised_alike_pm_per_V": 5.3, "light_polarised_for_that_d": "along b", "d_pm_per_V": {"d22": 5.3, "d23": 1.15, "d16": -0.75, "d14": -0.53}, "refractive_indices_for_light_polarised": {"at θ = 9° from z and φ = 180° from x": 1.993, "along b": 2.029, "at θ = 81° from z and φ = 0° from x": 2.078}, "miller_ratio_pm_per_V": 0.081}, "ground_state": {"method": "r²SCAN", "program": "dft", "energy_above_hull_meV_per_atom": 90, "magnetic_order": "none"}, "notes_on_the_results": {"notes": ["A vibration at Γ is imaginary, at 32i cm⁻¹, so in r²SCAN the crystal would distort, unless zero-point motion or heat holds it. The values are for the structure as it stands."]}, "run_times": {"this_property": ["r²SCAN DFPT Raman tensors and χ⁽²⁾ with their ground state (11 atoms, 36 k-points, 80-point k-mesh for the density and further k-points of its own for the field's response): 71 s on 16 vCPUs (AMD EPYC)."]}}